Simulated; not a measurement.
{"formula": "LiEuMo2O8", "space_group": "P2/c", "property": "electric field gradients and quadrupole couplings", "method": {"name": "r²SCAN", "program": "dft", "known_error": "In our tests on 74 crystals, none a known magnet or with a U, 83 quadrupole couplings lay typically 10% from the measured ones, but small ones can be far off, and in four salts with nearly degenerate d orbitals Fe's Mössbauer splittings were mostly 1.6 to 3 times too large."}, "notes": ["The gradients are for atoms at rest. Vzz is the tensor's principal value of largest size. A coupling is the size of eQVzz/h, for the isotope's tabulated quadrupole moment Q (Stone, IAEA, INDC(NDS)-0833, 2021). A site's number counts its element's sites in the structure's order.", "Spin–orbit coupling is left out, which can move the gradients at and beside Eu. In our tests it moved some heavy elements' by next to nothing, and Bi's in Bi₂Se₃ by over half.", "The remaining notes are on the crystal's structure and ground state.", "r²SCAN puts Eu's filled 4f levels too high, which narrows the gap of a compound of divalent Eu or closes it, and its volume can be 5% too small. It also binds trivalent Eu too weakly, by about 0.6 eV for each Eu atom beyond its usual error, in our test against measurement.", "Beside the open 4f shell of trivalent Ce, Eu or Yb, the gap in r²SCAN usually opens at the 4f levels, and was 4 to 8 times too narrow in our tests on five oxides.", "r²SCAN can choose the wrong magnetic order, or give one to a crystal that really has none."], "caution": "Some of these results are doubtful; see the notes after them.", "structure": {"cell": {"a": 4.972, "b": 5.957, "c": 10.949, "beta": 112.73}, "sites": [["Li", "2e", 0, 0.2717, 0.25], ["Eu", "2f", 0.5, 0.7952, 0.25], ["Mo", "4g", 0.2658, 0.3163, 0.0257], ["O", "4g", 0.1374, 0.3964, 0.5945], ["O", "4g", 0.213, 0.1302, 0.1391], ["O", "4g", 0.2944, 0.139, 0.9016], ["O", "4g", 0.3673, 0.4165, 0.3824]], "relaxed_in": "r²SCAN", "starting_structure": "a calculated one from the Materials Project"}, "values": {"sites": {"Li": {"Vzz_1e21_V_per_m2": -0.122, "asymmetry": 0.92, "Vzz_axis": "at 29° to its shortest bond (to O)", "isotope": "7Li", "quadrupole_coupling_size_MHz": 0.118, "highest_NQR_line_MHz": 0.067}, "Eu": {"Vzz_1e21_V_per_m2": null}, "Mo": {"Vzz_1e21_V_per_m2": 13.9, "asymmetry": 0.9, "isotope": "95Mo", "quadrupole_coupling_size_MHz": 7.41, "highest_NQR_line_MHz": 1.99}, "O1": {"Vzz_1e21_V_per_m2": 3.29, "asymmetry": 0.67, "isotope": "17O", "quadrupole_coupling_size_MHz": 2.03, "highest_NQR_line_MHz": 0.568}, "O2": {"Vzz_1e21_V_per_m2": -2.13, "asymmetry": 0.41, "isotope": "17O", "quadrupole_coupling_size_MHz": 1.32, "highest_NQR_line_MHz": 0.383}, "O3": {"Vzz_1e21_V_per_m2": -2.25, "asymmetry": 0.77, "isotope": "17O", "quadrupole_coupling_size_MHz": 1.39, "highest_NQR_line_MHz": 0.382}, "O4": {"Vzz_1e21_V_per_m2": 2.61, "asymmetry": 0.72, "isotope": "17O", "quadrupole_coupling_size_MHz": 1.61, "highest_NQR_line_MHz": 0.448}}}, "ground_state": {"method": "r²SCAN", "program": "dft", "energy_above_hull_meV_per_atom": 20, "magnetic_order": "ferromagnetic", "kind_of_order_is_decided_in_this_method": false}, "notes_on_the_results": {"notes": ["In 10²¹ V/m², Vzz comes out as +12.0 (asymmetry 0.99) at Eu. That isn't given as a value, since the f shell isn't half full, and this calculation can't be relied on for which of its orbitals are filled.", "The gradients are those of the magnetic state, whose order, uneven filling of the orbitals or slight distortion can give a site a gradient or an asymmetry that the structure's symmetry forbids. Where it makes a site's atoms differ, the largest is given. Vzz runs from +12.5 to +13.9 at Mo, from −2.13 to −1.72 at O2 and from −2.25 to −2.09 at O3. An NQR line leaves out the hyperfine field of that order, which would split it.", "Where the asymmetry is near 1, Vzz's sign and axis say little.", "The remaining notes are on the crystal's structure and ground state.", "The crystal's relaxation moved far from the starting structure.", "Its Eu has a moment of about 6 μB, which marks it as trivalent, or nearly so. The real trivalent ion has no moment in its ground state, since its orbital moment, which is left out here, cancels its spin. r²SCAN also puts its one empty majority-spin 4f level at or just above the Fermi level, which closes any real gap or makes it far too narrow.", "The magnetic order is undecided, since the lowest states are too close to rank with confidence.", "The gap depends on the order: in r²SCAN and on the same k-points, another state, with opposed spins and no net moment, has a gap that is 0.19 eV wider.", "A distortion to a lower symmetry strains the crystal by up to 1.5% and shifts atoms by up to 0.07 Å, which is averaged out in the structure that is given."]}, "run_times": {"this_property": ["r²SCAN single point with electric field gradients (48 atoms, 80 k-points, spin-polarised): 5.5 min on 16 vCPUs (Intel Xeon)."]}}